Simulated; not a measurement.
{"formula": "Ba2EuCl7", "space_group": "P2_1/c", "property": "magnetic ordering temperature, exchange couplings and magnons", "method": {"name": "r²SCAN+U (U = 5.4 eV on Eu) linear response, with a classical Monte Carlo", "program": "The DFT code and UppASD 6.0.2", "known_error": "Our tests had too few crystals with such spins to give its error."}, "notes": ["These values belong to the calculated collinear order, which may well not be the real one, and another order would have others.", "The spins are turned slightly, with all the electrons free to relax, and the energy is mapped on E = −Σ J e·e over pairs of unit vectors, so a positive J favours parallel spins.", "The response is on a k-mesh of 24 points, with 412 empty bands and a smearing of 0.05 eV.", "The Curie–Weiss temperature is much rougher than an ordering temperature, and can have the wrong sign where couplings compete.", "With the same couplings, quantum spins S would have mean-field and Curie–Weiss temperatures (S + 1)/S times as large as these classical ones.", "The model leaves out the spins' dipolar energy, which matters where they order at a few kelvin.", "With a U the couplings and magnons may still be too strong. Classical spins order too low, which can hide that in the temperature.", "The remaining notes are on the crystal's structure and ground state.", "r²SCAN puts Eu's filled 4f levels too high, which narrows the gap of a compound of divalent Eu or closes it, and its volume can be 5% too small. It also binds trivalent Eu too weakly, by about 0.6 eV for each Eu atom beyond its usual error, in our test against measurement.", "Beside the open 4f shell of trivalent Ce, Eu or Yb, the gap in r²SCAN+rVV10 usually opens at the 4f levels, and was 4 to 8 times too narrow in our tests on five oxides.", "r²SCAN+rVV10 can choose the wrong magnetic order, or give one to a crystal that really has none."], "caution": "Some of these results are doubtful; see the notes after them.", "structure": {"cell": {"a": 6.76, "b": 15.627, "c": 10.562, "beta": 90.84}, "sites": [["Ba", "4e", 0.2344, 0.062, 0.3254], ["Ba", "4e", 0.2332, 0.7217, 0.4483], ["Eu", "4e", 0.2881, 0.1251, 0.7859], ["Cl", "4e", 0.0102, 0.2419, 0.3059], ["Cl", "4e", 0.0106, 0.1036, 0.584], ["Cl", "4e", 0.2094, 0.5455, 0.2861], ["Cl", "4e", 0.2179, 0.1435, 0.0387], ["Cl", "4e", 0.3473, 0.57, 0.6215], ["Cl", "4e", 0.4936, 0.604, 0.9312], ["Cl", "4e", 0.4942, 0.7265, 0.2025]], "relaxed_in": "r²SCAN+rVV10", "starting_structure": "a measured one from the Crystallography Open Database"}, "values": {"curie_temperature_K": null}, "ground_state": {"method": "r²SCAN+rVV10", "program": "dft", "energy_above_hull_meV_per_atom": 21, "magnetic_order": "ferromagnetic", "kind_of_order_is_decided_in_this_method": false}, "notes_on_the_results": {"notes": ["None of the figures below is given as a value, since its Eu has the moment of the trivalent ion, whose real orbital moment cancels its spin, so that the real crystal may lack the model's spins on Eu.", "In this calculation it is an insulator. Its spins are Eu 5.99 μB, with what they induce around them.", "The chief couplings in meV, each with the first atom's number of such neighbours: Eu–Eu 0.00 (2 at 6.57 Å), −0.03 (2 at 6.76 Å), −0.01 (2 at 8.36 Å), −0.02 (2 at 8.76 Å).", "All of one atom's couplings add up to: Eu −0.12 meV. The model fades them out between 7 and 14 Å, and each sum is of the faded ones, though the chief couplings are given whole.", "Cooled in UppASD, the model ends in a spiral with a period of about 8.3 Å, 0.10 meV per spin below this order. In that state the Eu–Eu pairs at 6.76 Å that are parallel in this order have a mean cosine of −0.87, and the Eu–Eu pairs at 8.76 Å that are parallel in this order have a mean cosine of −0.68.", "In a classical Monte Carlo (UppASD) the cooled state orders at 0.14 K, against 0.32 K in mean field. That state isn't the collinear order that was calculated. Couplings from small turns may not hold so far from the calculated order, so they suggest only that turning some spins would lower it. The Curie–Weiss temperature is −0.48 K for these classical spins.", "In our tests this response put near neighbours' couplings up to about 4 meV too far in favour of the order that it started from. With couplings as weak as these, that can decide whether the order is stable, and raise its temperature and its magnons' energies and speeds.", "The remaining notes are on the crystal's structure and ground state.", "Learned potentials relaxed some other structures of this formula and put them higher, and DFT didn't calculate them, so one may still be lower.", "Its Eu has a moment of about 6 μB, which marks it as trivalent, or nearly so. The real trivalent ion has no moment in its ground state, since its orbital moment, which is left out here, cancels its spin. r²SCAN+rVV10 also puts its one empty majority-spin 4f level at or just above the Fermi level, which closes any real gap or makes it far too narrow.", "The magnetic order is undecided, since the lowest states are too close to rank with confidence.", "The gap depends on the order: in r²SCAN+rVV10 and on the same k-points, another state, with opposed spins and no net moment, has a gap that is 0.07 eV wider."]}, "run_times": {"this_property": ["r²SCAN+U single point (40 atoms, 16 k-points, spin-polarised, light settings): 25 s on 16 vCPUs (AMD EPYC).", "r²SCAN+U single point with exchange couplings (40 atoms, 24 k-points, spin-polarised): 9.9 min on 32 vCPUs (AMD EPYC).", "UppASD, classical Heisenberg Monte Carlo temperature scan with the model's ground state (4 spins and 84 couplings per cell, supercells of some thousands of spins): 83 s on 16 vCPUs (AMD EPYC).", "Together these used 5.8 vCPU-hours."]}}